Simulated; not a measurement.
{"property": "core-level binding energies and their shifts (XPS)", "surface": "hydroxylated monoclinic HfO₂(-111), with 2.3 terminal OH and 2.3 bridging OH per nm²", "species": "Hacac (acetylacetone (enol)), adsorbed whole. 2 of its O are each bonded to 1 Hf of the surface; 1 of its C is bonded to 1 O of the surface. Within the slab 1 O–H bond opened and 1 O–H bond formed.", "structure_from": "r²SCAN+rVV10 in our DFT code relaxed it, after a search with a learned potential. It's the lowest structure found in which the adsorbate stays whole, but the search also met a lower product of a reaction. In that functional it lies at -1.52 eV from the clean slab and the free adsorbate.", "series": ["Core levels after adsorption of the β-diketones on hydroxylated monoclinic HfO₂(-111), with 2.3 terminal OH and 2.3 bridging OH per nm², changing the end groups", "Core levels after adsorption of Hacac on hydroxylated crystalline oxides, changing the oxide", "Core levels after adsorption of Hacac on hydroxylated HfO₂, changing its form and face", "Core levels after adsorption of Hacac on the metals, nitrides and oxides that meet in selective deposition, changing the surface", "Core levels after adsorption of Hacac on monoclinic HfO₂(-111), changing how the surface is ended"], "slab": "The slab was cut from the bulk crystal, with 3 trilayers, of which the lowest is held. Water was split on it, at places that were sought with the learned potential PET-MAD and ranked in r²SCAN+rVV10. Its back has the same ending, which is held too. Here its cell has 20 H, 80 O, 36 Hf and 5 C in all, on 1.31 nm², which makes 0.76 of the added species per nm². A terminal OH can lean over to bridge two Hf at almost no change of energy, so an adsorbate can move it. On the like face of ZrO₂ every OH is bridging.", "definition": "A binding energy is the energy that takes one electron out of that atom's core shell, with the other electrons relaxed and the nuclei held, as in the main line of an X-ray photoelectron spectrum (XPS). It counts from the clean face's vacuum level, with the substrate's own lines held where they are on the clean face, as spectra are aligned in practice. A measured spectrum counts from the sample's Fermi level, and so lies several eV lower, so it's the distances between the lines here, the substrate's included, that compare with one. A shift is this line less the other, so that a positive one is a higher binding energy. Its initial-state part is the change in the depth of the shell's Kohn–Sham level without a hole, and its final-state part is the rest, which is negative where the hole is better screened. Satellites, multiplets and vibrations are left out.", "method": "Plane-wave PAW DFT in VASP 6.6.1, in r²SCAN, HSE06 and PBEsol, all on that one structure, with a cutoff of 450 eV, real-space projectors, Gaussian smearing of 0.05 eV, the Γ point, and the Coulomb kernel cut off across the vacuum. The PAW files are H, O, Hf_sv_GW and C. Each energy is the difference of two self-consistent total energies, with and without the hole (ΔSCF). The hole is spherical and has no spin, and the rest of the core is frozen. The runs have no spin. The electron leaves the slab. Our own classical correction turns the thin slab, with a hole in every cell, into a thick solid with one hole. It treats the hole as a charge in a layered dielectric (after Komsa and Pasquarello, Phys. Rev. Lett. 110, 095505, 2013), whose permittivity is the slab's own answer to a field in r²SCAN. With a hole the bands' fillings are held, with few or no empty bands, so VASP's warnings of too few bands and of their order are expected. The energy is minimised until a step gains under 3 meV, or for at most 16 steps (twice, if those still gain over 30), in PBEsol from the ground state's orbitals, and then in each other functional from the last one's. That aims at the state which grows out of the ground state, though where the hole pulls an empty level down, electrons can drift into it. Charges are Bader's, from critic2, and count the hole's own. They're only a rough guide to a shift, since a hole makes its atom's basin swell, and the border between two atoms of one element moves easily. So a species' gain of Bader electrons overstates what the hole draws from the slab, most of all where its atom is bonded to the surface. A bond here is a distance within about 0.4 Å of the sum of two covalent radii.", "scale": "The calculation gives only differences, so each functional is made to match one measured line of each element, which no shift depends on: O 1s at 539.9 eV in H2O gas (as given by Ozaki et al., 2016); C 1s at 290.84 eV in CH4 gas (as given by Wang and Chong, 2025); Hf 4f7/2 at 14.2 eV from the Fermi level in hafnium (as given by the X-Ray Data Booklet), with HSE06 made to match r²SCAN on HfCl4 gas instead. ", "known_errors": "Our lab check was on OH, water and small molecules on oxides, half of them on TiO₂. r²SCAN missed 14 measured shifts between two lines of one element in one sample by 0.30 eV on average, or 11% of their mean size (HSE06 by 0.31 eV and PBEsol by 0.29 eV), and by 1.1 at most, and had the right sign in 14 of the 14 of 0.2 eV or more. It missed 4 distances between lines of unlike elements by 0.34 eV on average, or 0.16% (HSE06 by 0.26 eV and PBEsol by 0.53 eV), and by 0.5 at most. That met our own marks. It had no case like this one, with such a species on this sort of substrate, so these values' errors may be larger. A transition metal's own line in a compound is less sure: r²SCAN missed 6 measured shifts of Ti, Cr, Fe and Co between gases by 0.45 eV on average, or 18% (HSE06 by 0.30 eV). The scale of Hf is set in a metallic crystal, and carries over to other materials less well. On such scales r²SCAN's binding energies of gases were off from measurements by -0.1 to +0.1 eV for Sn, -1.2 to -0.3 eV for Ti, -1.1 to -0.3 eV for Cr, +0.3 to +0.4 eV for Fe and +0.2 to +0.9 eV for Co (at most 0.3%), and no other element was tested. A distance between such a line and another element's has that error too, and shifts between like compounds should be surer. On the molecules by which we chose the PAW files, r²SCAN's shifts differed on average from those of all-electron PySCF, whose whole core relaxes, by 0.03 eV for O (2%; 8 molecules; 0.05 eV in the final-state part alone), 0.05 eV for C (1%; 10 molecules; 0.03 eV in the final-state part alone) and 0.04 eV for Hf (2%; 3 molecules; 0.25 eV in the final-state part alone). In tests on a few insulators and semiconductors, a line moved by 0.03 eV on average and 0.16 at most with the holes twice as far apart, at the same coverage (21 holes, in PBEsol); by 0.03 eV on average and 0.10 at most with a thicker slab (9 holes, in PBEsol); by 0.01 eV on average and 0.08 at most with a finer k-mesh (15 holes, in PBEsol); by 0.03 eV on average and 0.13 at most with a cutoff of 600 eV and exact projectors (9 holes, in r²SCAN). Between our thin slabs of one compound, the distance of the substrate's own lines from each other varies by up to about 0.4 eV (0.7 in SrTiO₃). No shift of a surface species from a free molecule was checked against measurements, and such a one also has the error of the face's vacuum level. The lines are for this coverage, and include the field of the species in the other cells. In three PBEsol tests outside metals, a quarter of the coverage moved a line by 0.14 to 0.37 eV, or 14 to 27% of the species' change to the vacuum level. A line also depends on its structure: bonds 0.02 Å shorter moved one molecule's Hf 4f by 0.22 eV.", "substrate": {"about": "Its own lines are of a hole on one atom near the clean slab's middle, which is only 5 Å under its outermost atoms, moved by their initial-state shifts to the mean of that element's atoms there.", "binding_energy_eV": {"Hf 4f7/2": {"r²SCAN": 21.33, "HSE06": 21.31, "PBEsol": 20.97}, "O 1s": {"r²SCAN": 535.2, "HSE06": 535.2, "PBEsol": 535.35}}, "standard_deviation_of_those_atoms'_levels_in_r²SCAN_eV": {"Hf": 0.05, "O": 0.21}, "electronic_permittivity_in_the_slab's_middle_in_r²SCAN": 4.5, "change_of_the_vacuum_level_from_the_clean_face's_in_r²SCAN_eV": -0.39}, "lines": [{"line": "O 1s", "atom": "O1", "which_is": "O in Hacac, bonded to H and C, and to Hf of the surface", "atoms_like_it_with_itself": 1, "bond_lengths_ang": {"H": [0.99], "C": [1.48], "surface Hf": [2.32]}, "hydrogen_bonds": ["donated to O, 1.73 Å from the H"], "height_over_the_clean_face's_outermost_heavy_atom_ang": 0.3, "binding_energy_eV": {"r²SCAN": 537.41, "HSE06": 537.4, "PBEsol": 537.43}, "shifts": [{"from": "the substrate's own line", "eV": {"r²SCAN": 2.2, "HSE06": 2.21, "PBEsol": 2.09}, "initial-state_part_in_r²SCAN_eV": 1.12, "final-state_part_in_r²SCAN_eV": 1.08}, {"from": "free Hacac's O bonded to H and C", "eV": {"r²SCAN": -1.28, "HSE06": -1.26, "PBEsol": -1.29}, "initial-state_part_in_r²SCAN_eV": 0.11, "final-state_part_in_r²SCAN_eV": -1.39}], "in_r²SCAN": {"bader_charge_without_and_with_the_hole_e": [-1.25, -0.8], "species'_gain_of_bader_electrons_with_the_hole": 0.26, "correction_for_the_hole's_images_already_included_eV": 2.6}}, {"line": "C 1s", "atom": "C2", "which_is": "C in Hacac, bonded to O and 2 C, and to O of the surface", "atoms_like_it_with_itself": 1, "bond_lengths_ang": {"O": [1.48], "C": [1.51, 1.52], "surface O": [1.4]}, "height_over_the_clean_face's_outermost_heavy_atom_ang": 1.0, "binding_energy_eV": {"r²SCAN": 292.81, "HSE06": 292.96, "PBEsol": 292.82}, "shifts": [{"from": "free Hacac's C bonded to O and 2 C (the one at 292.87 eV in r²SCAN, 1.31, 1.38 and 1.49 Å from its heavy neighbours)", "eV": {"r²SCAN": -0.06, "HSE06": -0.05, "PBEsol": -0.05}, "initial-state_part_in_r²SCAN_eV": 1.02, "final-state_part_in_r²SCAN_eV": -1.08}], "in_r²SCAN": {"bader_charge_without_and_with_the_hole_e": [1.0, -0.08], "species'_gain_of_bader_electrons_with_the_hole": 0.67, "correction_for_the_hole's_images_already_included_eV": 2.67}}, {"line": "O 1s", "atom": "O3", "which_is": "O in Hacac, bonded to C, and to Hf of the surface", "atoms_like_it_with_itself": 1, "bond_lengths_ang": {"C": [1.34], "surface Hf": [2.09]}, "hydrogen_bonds": ["accepted from O, 1.73 Å from the H"], "height_over_the_clean_face's_outermost_heavy_atom_ang": 0.5, "binding_energy_eV": {"r²SCAN": 536.15, "HSE06": 536.08, "PBEsol": 536.28}, "shifts": [{"from": "the substrate's own line", "eV": {"r²SCAN": 0.94, "HSE06": 0.88, "PBEsol": 0.93}, "initial-state_part_in_r²SCAN_eV": 0.21, "final-state_part_in_r²SCAN_eV": 0.73}, {"from": "free Hacac's O bonded to C", "eV": {"HSE06": -1.11, "PBEsol": -1.05}, "initial-state_part_in_r²SCAN_eV": 0.26, "final-state_part_in_r²SCAN_eV": -1.32}], "in_r²SCAN": {"bader_charge_without_and_with_the_hole_e": [-1.27, -0.75], "species'_gain_of_bader_electrons_with_the_hole": 0.25, "correction_for_the_hole's_images_already_included_eV": 2.64}}, {"line": "C 1s", "atom": "C4", "which_is": "C in Hacac, bonded to O and 2 C", "atoms_like_it_with_itself": 1, "bond_lengths_ang": {"O": [1.34], "C": [1.35, 1.49]}, "height_over_the_clean_face's_outermost_heavy_atom_ang": 1.6, "binding_energy_eV": {"r²SCAN": 291.17, "HSE06": 291.27, "PBEsol": 291.21}, "shifts": [{"from": "free Hacac's C bonded to O and 2 C (the one at 292.87 eV in r²SCAN, 1.25, 1.43 and 1.50 Å from its heavy neighbours)", "eV": {"r²SCAN": -1.69, "HSE06": -1.81, "PBEsol": -1.63}, "initial-state_part_in_r²SCAN_eV": -0.33, "final-state_part_in_r²SCAN_eV": -1.36}], "in_r²SCAN": {"bader_charge_without_and_with_the_hole_e": [0.49, -0.56], "species'_gain_of_bader_electrons_with_the_hole": 0.23, "correction_for_the_hole's_images_already_included_eV": 2.77}}, {"line": "C 1s", "atom": "C5", "which_is": "C in Hacac, bonded to 3 H and C", "atoms_like_it_with_itself": 2, "bond_lengths_ang": {"H": [1.09, 1.09, 1.09], "C": [1.52]}, "height_over_the_clean_face's_outermost_heavy_atom_ang": 1.8, "binding_energy_eV": {"r²SCAN": 289.65, "HSE06": 289.67, "PBEsol": 289.65}, "shifts": [{"from": "free Hacac's C bonded to 3 H and C (the one at 291.21 eV in r²SCAN, 1.49 Å from its heavy neighbour)", "eV": {"HSE06": -1.57, "PBEsol": -1.55}, "initial-state_part_in_r²SCAN_eV": -0.39, "final-state_part_in_r²SCAN_eV": -1.17}], "in_r²SCAN": {"bader_charge_without_and_with_the_hole_e": [0.09, -1.07], "species'_gain_of_bader_electrons_with_the_hole": 0.18, "range_of_the_like_atoms'_initial-state_shifts_from_this_one_eV": [0.0, 0.29], "correction_for_the_hole's_images_already_included_eV": 2.8}}, {"line": "C 1s", "atom": "C6", "which_is": "C in Hacac, bonded to H and 2 C", "atoms_like_it_with_itself": 1, "bond_lengths_ang": {"H": [1.08], "C": [1.35, 1.51]}, "height_over_the_clean_face's_outermost_heavy_atom_ang": 1.8, "binding_energy_eV": {"r²SCAN": 288.81, "HSE06": 288.86, "PBEsol": 288.95}, "shifts": [{"from": "free Hacac's C bonded to H and 2 C", "eV": {"r²SCAN": -1.33, "HSE06": -1.3, "PBEsol": -1.29}, "initial-state_part_in_r²SCAN_eV": 0.11, "final-state_part_in_r²SCAN_eV": -1.44}], "in_r²SCAN": {"bader_charge_without_and_with_the_hole_e": [0.03, -1.19], "species'_gain_of_bader_electrons_with_the_hole": 0.22, "correction_for_the_hole's_images_already_included_eV": 2.77}}, {"line": "Hf 4f7/2", "atom": "Hf7", "which_is": "surface Hf bonded to 6 O, and to O of the species", "atoms_like_it_with_itself": 2, "bond_lengths_ang": {"O": [2.06, 2.13, 2.18, 2.18, 2.19, 2.23], "species O": [2.09]}, "height_over_the_clean_face's_outermost_heavy_atom_ang": -1.5, "binding_energy_eV": {"r²SCAN": 21.35, "HSE06": 21.35, "PBEsol": 21.0}, "shifts": [{"from": "the substrate's own line", "eV": {"r²SCAN": 0.03, "HSE06": 0.04, "PBEsol": 0.03}, "initial-state_part_in_r²SCAN_eV": -0.04, "final-state_part_in_r²SCAN_eV": 0.07}], "in_r²SCAN": {"bader_charge_without_and_with_the_hole_e": [2.69, 2.82], "correction_for_the_hole's_images_already_included_eV": 2.41}}, {"line": "O 1s", "atom": "O8", "which_is": "surface O bonded to Hf, and to C of the species", "atoms_like_it_with_itself": 1, "bond_lengths_ang": {"Hf": [2.0], "species C": [1.4]}, "height_over_the_clean_face's_outermost_heavy_atom_ang": 0.0, "binding_energy_eV": {"r²SCAN": 535.81, "HSE06": 535.78, "PBEsol": 535.93}, "shifts": [{"from": "the substrate's own line", "eV": {"r²SCAN": 0.6, "HSE06": 0.58, "PBEsol": 0.58}, "initial-state_part_in_r²SCAN_eV": 0.05, "final-state_part_in_r²SCAN_eV": 0.55}], "in_r²SCAN": {"bader_charge_without_and_with_the_hole_e": [-1.25, -0.74], "correction_for_the_hole's_images_already_included_eV": 2.54}}, {"line": "O 1s", "atom": "O9", "which_is": "surface O bonded to H and 3 Hf", "atoms_like_it_with_itself": 1, "bond_lengths_ang": {"H": [0.97], "Hf": [2.34, 2.36, 2.39]}, "height_over_the_clean_face's_outermost_heavy_atom_ang": -1.1, "binding_energy_eV": {"r²SCAN": 537.39, "HSE06": 537.4, "PBEsol": 537.34}, "shifts": [{"from": "the substrate's own line", "eV": {"r²SCAN": 2.18, "HSE06": 2.21, "PBEsol": 2.0}, "initial-state_part_in_r²SCAN_eV": 1.2, "final-state_part_in_r²SCAN_eV": 0.98}], "in_r²SCAN": {"bader_charge_without_and_with_the_hole_e": [-1.36, null], "correction_for_the_hole's_images_already_included_eV": 2.4}}], "agreement_of_the_functionals": {"shifts_whose_sign_they_agree_on": 9, "shifts_whose_sign_they_disagree_on": 0, "other_shifts_within_0.1_eV_of_zero_in_one_or_more": 2, "their_mean_span": "0.07 eV, or 6% of the shifts' mean size"}, "clean_face's_top_atoms'_binding_energies_in_r²SCAN_eV": ["O bonded to H and Hf, 0.0 Å deep: 535.96", "Hf bonded to 7 O, 1.9 Å deep: 21.28", "Hf bonded to 7 O, 2.2 Å deep: 21.59", "O bonded to H and 2 Hf, 0.6 Å deep: 536.22", "O bonded to 3 Hf, 1.3 Å deep: 534.75", "O bonded to 3 Hf, 1.2 Å deep: 535.15", "Hf bonded to 6 O, 1.9 Å deep: 21.52", "O bonded to 4 Hf, 2.8 Å deep: 535.51", "O bonded to 3 Hf, 2.0 Å deep: 534.75", "O bonded to 3 Hf, 1.7 Å deep: 535.11", "O bonded to 3 Hf, 3.2 Å deep: 535.19"], "structure": {"about": "In Å, with z along the outward normal. The atoms with lines are numbered, and the rest of the species and the slab's nearest atoms follow.", "cell_ang": [[11.87, 0.0, 0.0], [-4.945, 11.033, 0.0], [0.0, 0.0, 25.0]], "atoms": ["O1 0.00 0.00 0.00", "C2 1.26 -0.43 0.65", "O3 -0.83 -2.48 0.21", "C4 0.00 -2.58 1.25", "C5 1.71 0.75 1.48", "C6 0.97 -1.66 1.48", "Hf7 -0.72 -2.87 -1.83", "O8 2.25 -0.72 -0.30", "O9 4.59 -1.15 -1.40", "C -0.23 -3.77 2.13", "H -0.13 -4.68 1.53", "H -1.25 -3.75 2.51", "H 0.47 -3.81 2.96", "H 1.60 -1.79 2.35", "H 0.97 0.99 2.23", "H 2.66 0.52 1.96", "H 1.84 1.61 0.82", "H -0.61 -0.77 0.08", "H 4.36 -1.18 -0.46", "Hf 2.42 -0.73 -2.30", "O 0.51 -1.31 -2.38", "O -1.86 -0.97 -1.57", "O 0.29 -3.86 -3.42", "O -1.65 -4.84 -1.66", "O 1.14 -3.69 -1.03", "O -2.51 -2.86 -3.10", "H 1.50 -3.30 -0.22", "Hf -0.59 0.56 -2.18", "Hf 5.10 -3.25 -2.28", "Hf 5.61 0.88 -2.04", "O 3.07 -2.65 -2.96", "O 3.79 0.78 -3.10", "O -5.27 -7.35 -0.97", "O 1.42 1.13 -2.24", "O 7.21 0.06 -0.96", "O 6.45 -0.23 -3.45", "O 7.05 -2.61 -2.02", "H -4.75 -6.60 -0.57", "O -1.00 2.60 -1.64", "H -3.23 -5.02 0.23", "Hf 2.04 -4.69 -2.59", "Hf -3.69 -4.45 -2.26"]}, "run_times": ["the ground state of a slab in VASP, in PBEsol and then r²SCAN and then HSE06, with its answer to a field (141 atoms): 3,392 s on 16 vCPUs (AMD EPYC).", "a core hole of a slab in VASP, in PBEsol and then r²SCAN and then HSE06, 9 runs (141 atoms): 1,821 to 3,488 s each on 16 vCPUs (AMD EPYC)."]}